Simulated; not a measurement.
{"material": "amorphous Ti₀.₅Y₀.₅O₁.₂₇N₀.₃₂ on monolayer MoS₂", "family": "amorphous insulators on monolayer channels", "design": {"channel": "MoS2", "host": "Y", "guest": "Ti", "share": 0.5, "nitrogen": 0.2}, "what": "one periodic stack of amorphous Ti₀.₅Y₀.₅O₁.₂₇N₀.₃₂ and monolayer MoS₂, with two interfaces", "formula": "Mo12Ti22Y22H8N14O60S24", "method": "A stack is periodic, with one perfect trigonal prismatic sheet of 12 formula units between the two faces of a film of the insulator. The film was melted and quenched alone by the learned potential PET-MAD, with every mass set to 25 u, and four hydrogens on each face, which extra anions balance (two H₂O in an oxide). Restraints kept it within 21 Å, the anions apart, and each hydrogen on an anion near its face. That potential, with D3's dispersion, laid the sheet on the film and set the stack's height. Then r²SCAN+rVV10 relaxed its atoms for up to about eight steps at Γ, and r²SCAN at one other k-point lined up the sheet and the film's middle by the potentials at their atoms. The insulator's edges are medians over 6 cells of the glass alone, which PET-MAD quenched and r²SCAN relaxed. They are from PBE0 with 1/ε∞ of exact exchange, in one snapshot of PET-MAD's zero-point and 300 K vibrations. The sheet is cut from the 2H crystal, as r²SCAN+rVV10 relaxes that. Its edges are the free sheet's in HSE06, each moved as spin–orbit coupling moves r²SCAN's. The code is our DFT code, but for the crystal, the spin–orbit shifts and the glass's ε∞, which are VASP's.", "check_against_measurements": {"summary": "This method failed its check, against 20 barriers for holes by photoemission on MoS₂ and WS₂ of one or more layers. A change of insulator was 1.31 eV off (root mean square), where 0.5 was allowed and predicting no change gives 1.28. The values were 1.0 eV off, and the worst, one each of TiO₂ and ZnO, 2.5 eV. Three changes of channel on silica were 0.95 eV off, against 0.57. Six conduction edges by internal photoemission were from 0.4 eV too low to 1.4 eV too high. These figures are from before hydrogen was tethered to the anions in the melt. The channel's gap, which the barrier for electrons subtracts, is unchecked, as are the density, the permittivity and the bonds.", "properties": {}}, "caveats": ["The barriers rest on the dipoles of the film's faces, which the potential and the assumed amount of hydrogen set, and the standard errors leave that out. The potential feels no long-range field, and nothing keeps a film unpolarised. So a stack's barriers are for the film's middle, between faces whose own can differ by 2 eV. An insulator that is grown on a sheet may meet it quite differently, and its screening of the sheet's gap isn't included.", "A stack has a gap if r²SCAN gives it over 0.3 eV at its one k-point. The others are averaged in, and the mean is unsound if they are the majority.", "By our own rule, a cell is partly crystallised if its cations' strongest Bragg peak is over half a perfect crystal's. Glassy ones have 0.15 to 0.4 of it, and some lie between.", "The hybrid's gaps of these glasses can miss those of real films by about 2 eV either way. Silica's is 9.9 eV against a measured 8.9 (Afanas'ev and Stesmans, 2000).", "The quick quench leaves defects in some films, such as molecules of water, or silicon with under four anions."], "against_photoemission": "This very pair wasn't compared. In the check's TiO₂ on monolayer MoS₂, the barrier for holes is within 0.1 eV of one group's measured value. In the check's TiO₂ on multilayer MoS₂, the barrier for holes is 2.49 eV above one group's measured value. Those two groups' measurements conflict by about 2.5 eV, once the calculated change with thickness is allowed for. Nitrogen moves the valence edge, and this design may miss by another amount.", "this_stack": {"electron_barrier_ev": 2.508, "hole_barrier_ev": -0.355, "r2scan_gap_at_one_k_point_ev": 1.069}, "mean_of_all_stacks": {"electron_barrier_ev": 2.065, "hole_barrier_ev": 0.09, "percent_with_a_gap": 100.0}, "partly_crystallised": false, "strongest_bragg_peak_of_the_cations": 0.223, "closest_pair_across_without_hydrogen": {"atoms": "S–O", "angstrom": 2.82}, "hydrogens_on_no_anion": 0, "oxygens_with_two_or_more_hydrogens": 0, "quench_ps": 14.7, "structure_from_learned_potential": {"lattice_angstrom": [[11.0, 0.0, 0.0], [-5.5, 9.526, 0.0], [0.0, 0.0, 23.658]], "sites_fractional": [["Mo", 0.1772, 0.6716, 0.0593], ["S", 0.844, 0.3387, 0.9925], ["S", 0.8461, 0.3383, 0.1242], ["Mo", 0.3458, 0.0065, 0.059], ["S", 0.0117, 0.6715, 0.9931], ["S", 0.0105, 0.6718, 0.1247], ["Mo", 0.181, 0.1721, 0.0573], ["S", 0.847, 0.8376, 0.9942], ["S", 0.8448, 0.8406, 0.1236], ["Mo", 0.3422, 0.5023, 0.0598], ["S", 0.0132, 0.1713, 0.9912], ["S", 0.014, 0.1719, 0.1207], ["Mo", 0.5112, 0.84, 0.0599], ["S", 0.1785, 0.5061, 0.993], ["S", 0.1744, 0.5031, 0.1247], ["Mo", 0.5125, 0.339, 0.0588], ["S", 0.1797, 0.0048, 0.9925], ["S", 0.1797, 0.0073, 0.1242], ["Mo", 0.6784, 0.671, 0.0595], ["S", 0.3468, 0.34, 0.9927], ["S", 0.3448, 0.3364, 0.1245], ["Mo", 0.8448, 0.0053, 0.0573], ["S", 0.5082, 0.6703, 0.996], ["S", 0.5109, 0.6718, 0.1254], ["Mo", 0.679, 0.1725, 0.0587], ["S", 0.3448, 0.8388, 0.9938], ["S", 0.344, 0.8397, 0.1252], ["Mo", 0.8448, 0.5046, 0.0588], ["S", 0.5124, 0.1725, 0.9932], ["S", 0.5131, 0.1729, 0.1248], ["Mo", 0.0134, 0.839, 0.0589], ["S", 0.6791, 0.5066, 0.9932], ["S", 0.679, 0.5052, 0.1246], ["Mo", 0.011, 0.3386, 0.0573], ["S", 0.6765, 0.0044, 0.9927], ["S", 0.6806, 0.0072, 0.1245], ["N", 0.889, 0.1833, 0.3717], ["Ti", 0.3398, 0.8238, 0.7722], ["O", 0.8688, 0.908, 0.7916], ["N", 0.8411, 0.301, 0.5816], ["Y", 0.7607, 0.7071, 0.3168], ["O", 0.4403, 0.7365, 0.6445], ["O", 0.4029, 0.3544, 0.4388], ["Y", 0.6606, 0.9109, 0.8296], ["O", 0.4614, 0.1516, 0.3838], ["Y", 0.0267, 0.629, 0.7415], ["Y", 0.2303, 0.1479, 0.6289], ["N", 0.8738, 0.3348, 0.4703], ["Ti", 0.0899, 0.7419, 0.6107], ["O", 0.1558, 0.3796, 0.4614], ["N", 0.6722, 0.3341, 0.6789], ["Ti", 0.2583, 0.0246, 0.7682], ["O", 0.6957, 0.1182, 0.777], ["O", 0.4165, 0.3596, 0.5931], ["Ti", 0.2725, 0.0702, 0.3548], ["O", 0.917, 0.3896, 0.7845], ["N", 0.9732, 0.8542, 0.25], ["O", 0.0791, 0.2445, 0.7966], ["O", 0.6906, 0.7858, 0.893], ["O", 0.7975, 0.0171, 0.5562], ["Y", 0.623, 0.8032, 0.5847], ["O", 0.1856, 0.1551, 0.5304], ["Ti", 0.5025, 0.1453, 0.6755], ["O", 0.9428, 0.746, 0.4798], ["Ti", 0.9902, 0.0333, 0.2778], ["O", 0.1669, 0.3059, 0.6671], ["O", 0.1937, 0.0333, 0.427], ["O", 0.616, 0.6847, 0.7834], ["O", 0.254, 0.1449, 0.8207], ["O", 0.631, 0.4307, 0.8492], ["Y", 0.9198, 0.8956, 0.7], ["O", 0.9533, 0.5787, 0.5606], ["O", 0.6113, 0.6038, 0.6625], ["O", 0.2372, 0.8106, 0.6656], ["O", 0.7187, 0.7823, 0.3989], ["Y", 0.9563, 0.1991, 0.6226], ["O", 0.9507, 0.7144, 0.3472], ["Ti", 0.0787, 0.7741, 0.2895], ["O", 0.2359, 0.6449, 0.7476], ["Y", 0.0736, 0.441, 0.2824], ["N", 0.0433, 0.5146, 0.3717], ["O", 0.5406, 0.2093, 0.4959], ["Y", 0.1159, 0.1956, 0.4148], ["O", 0.7062, 0.3724, 0.3864], ["Y", 0.2659, 0.3074, 0.7489], ["O", 0.3969, 0.2632, 0.2996], ["O", 0.1228, 0.4036, 0.5719], ["Ti", 0.0013, 0.4408, 0.5259], ["O", 0.6079, 0.0652, 0.3091], ["N", 0.9634, 0.1864, 0.249], ["O", 0.4155, 0.2714, 0.6933], ["O", 0.7109, 0.8686, 0.6772], ["Ti", 0.9027, 0.2188, 0.7868], ["Ti", 0.6737, 0.0101, 0.7073], ["O", 0.4896, 0.9063, 0.5455], ["O", 0.0109, 0.5109, 0.6622], ["O", 0.9888, 0.8338, 0.8766], ["Ti", 0.8018, 0.1411, 0.3018], ["O", 0.8107, 0.9488, 0.3146], ["O", 0.5264, 0.5515, 0.3362], ["Ti", 0.8726, 0.3526, 0.3925], ["Ti", 0.788, 0.9766, 0.4018], ["O", 0.6472, 0.991, 0.4351], ["Y", 0.7764, 0.6777, 0.8373], ["O", 0.8546, 0.1093, 0.8547], ["Y", 0.6963, 0.1275, 0.52], ["O", 0.1434, 0.6061, 0.4783], ["Y", 0.229, 0.5409, 0.6585], ["O", 0.9676, 0.7339, 0.6658], ["O", 0.1491, 0.0507, 0.7154], ["O", 0.9978, 0.0226, 0.6219], ["O", 0.8757, 0.1374, 0.709], ["O", 0.1277, 0.891, 0.5676], ["O", 0.3187, 0.8852, 0.4597], ["O", 0.8232, 0.5761, 0.7711], ["O", 0.7718, 0.7407, 0.5552], ["O", 0.2217, 0.4046, 0.3522], ["Ti", 0.1964, 0.5269, 0.4117], ["Y", 0.5269, 0.6133, 0.4316], ["Ti", 0.3656, 0.4087, 0.31], ["O", 0.4255, 0.841, 0.847], ["Y", 0.3023, 0.3968, 0.5282], ["Ti", 0.8302, 0.4288, 0.6245], ["Y", 0.0954, 0.7535, 0.4221], ["O", 0.3832, 0.0678, 0.6103], ["N", 0.2414, 0.8929, 0.3346], ["Ti", 0.5433, 0.6855, 0.7175], ["N", 0.5869, 0.0348, 0.6472], ["Y", 0.0235, 0.052, 0.8515], ["N", 0.1282, 0.1082, 0.3281], ["Ti", 0.557, 0.3253, 0.4398], ["Ti", 0.3471, 0.7352, 0.5021], ["O", 0.7012, 0.474, 0.5858], ["Y", 0.6086, 0.2788, 0.3059], ["Ti", 0.3975, 0.8746, 0.6199], ["O", 0.3764, 0.5249, 0.7216], ["O", 0.2979, 0.4637, 0.2471], ["O", 0.0861, 0.6345, 0.2546], ["O", 0.2453, 0.7153, 0.5741], ["Y", 0.3147, 0.0489, 0.5108], ["Y", 0.7007, 0.3474, 0.7769], ["O", 0.7055, 0.5051, 0.2681], ["O", 0.5301, 0.8502, 0.7483], ["N", 0.428, 0.0411, 0.7422], ["Ti", 0.8003, 0.6097, 0.5231], ["N", 0.445, 0.6397, 0.5179], ["N", 0.1805, 0.8392, 0.7903], ["N", 0.3698, 0.6931, 0.4112], ["Y", 0.9623, 0.9465, 0.5323], ["O", 0.9271, 0.0227, 0.4507], ["O", 0.8336, 0.3244, 0.2938], ["O", 0.6619, 0.5141, 0.4699], ["Ti", 0.5624, 0.4278, 0.6424], ["Y", 0.4529, 0.9276, 0.3814], ["H", 0.9541, 0.8318, 0.208], ["H", 0.9346, 0.1827, 0.2077], ["H", 0.3243, 0.4599, 0.2085], ["H", 0.7803, 0.5184, 0.2429], ["H", 0.6221, 0.7386, 0.9224], ["H", 0.5615, 0.3801, 0.8776], ["H", 0.0648, 0.8278, 0.8577], ["H", 0.374, 0.8421, 0.8797]]}, "structure_after_r2scan": {"lattice_angstrom": [[11.0, 0.0, 0.0], [-5.5, 9.526, 0.0], [0.0, 0.0, 23.658]], "sites_fractional": [["Mo", 0.1515, 0.5898, 0.0563], ["S", 0.8179, 0.2564, 0.9902], ["S", 0.8198, 0.2576, 0.1225], ["Mo", 0.3196, 0.9234, 0.0573], ["S", 0.9852, 0.5904, 0.99], ["S", 0.9851, 0.5896, 0.1225], ["Mo", 0.1529, 0.0887, 0.056], ["S", 0.8185, 0.7536, 0.9909], ["S", 0.8179, 0.7561, 0.122], ["Mo", 0.3174, 0.4223, 0.0569], ["S", 0.9864, 0.0889, 0.9893], ["S", 0.985, 0.0875, 0.121], ["Mo", 0.4857, 0.7571, 0.0567], ["S", 0.152, 0.4233, 0.9901], ["S", 0.1496, 0.4224, 0.1222], ["Mo", 0.4851, 0.2564, 0.0569], ["S", 0.1541, 0.9221, 0.9907], ["S", 0.153, 0.9233, 0.1228], ["Mo", 0.6515, 0.5887, 0.0569], ["S", 0.3192, 0.2569, 0.9904], ["S", 0.3176, 0.2555, 0.1228], ["Mo", 0.8179, 0.9219, 0.0553], ["S", 0.4842, 0.5886, 0.9913], ["S", 0.485, 0.5896, 0.1227], ["Mo", 0.6525, 0.0909, 0.0573], ["S", 0.3191, 0.7572, 0.9909], ["S", 0.3184, 0.7555, 0.1229], ["Mo", 0.8189, 0.4234, 0.0564], ["S", 0.4857, 0.0901, 0.9909], ["S", 0.4859, 0.0907, 0.1235], ["Mo", 0.986, 0.7565, 0.0567], ["S", 0.6513, 0.4224, 0.9908], ["S", 0.6522, 0.4225, 0.1229], ["Mo", 0.9848, 0.2559, 0.0557], ["S", 0.6511, 0.9255, 0.991], ["S", 0.6535, 0.9236, 0.1227], ["N", 0.8964, 0.2124, 0.3705], ["Ti", 0.3501, 0.8483, 0.7745], ["O", 0.8771, 0.9258, 0.7932], ["N", 0.8499, 0.3255, 0.5821], ["Y", 0.7704, 0.7343, 0.3183], ["O", 0.4483, 0.7612, 0.6467], ["O", 0.4084, 0.3756, 0.4402], ["Y", 0.6708, 0.9299, 0.8301], ["O", 0.4691, 0.1761, 0.384], ["Y", 0.0386, 0.654, 0.7414], ["Y", 0.2358, 0.1659, 0.6295], ["N", 0.8821, 0.3585, 0.4717], ["Ti", 0.0975, 0.7653, 0.6102], ["O", 0.164, 0.403, 0.4626], ["N", 0.6811, 0.3587, 0.6803], ["Ti", 0.2673, 0.0483, 0.7694], ["O", 0.7041, 0.1419, 0.7799], ["O", 0.4234, 0.3795, 0.5942], ["Ti", 0.2791, 0.0933, 0.3552], ["O", 0.9263, 0.4132, 0.7861], ["N", 0.9801, 0.8806, 0.2492], ["O", 0.0863, 0.2665, 0.7964], ["O", 0.6717, 0.7827, 0.8956], ["O", 0.8045, 0.0395, 0.5572], ["Y", 0.6309, 0.8269, 0.5865], ["O", 0.1916, 0.1777, 0.5298], ["Ti", 0.5109, 0.1692, 0.6761], ["O", 0.9505, 0.7691, 0.4804], ["Ti", 0.9965, 0.0583, 0.2772], ["O", 0.1756, 0.3265, 0.6662], ["O", 0.2007, 0.0524, 0.4272], ["O", 0.6239, 0.708, 0.7838], ["O", 0.2669, 0.1721, 0.8217], ["O", 0.6379, 0.4557, 0.8494], ["Y", 0.9264, 0.9153, 0.6999], ["O", 0.9616, 0.6023, 0.5613], ["O", 0.6187, 0.6295, 0.6621], ["O", 0.2427, 0.8334, 0.6656], ["O", 0.7264, 0.8095, 0.3989], ["Y", 0.9644, 0.2225, 0.6238], ["O", 0.9593, 0.7398, 0.3471], ["Ti", 0.0862, 0.8011, 0.2888], ["O", 0.2478, 0.6726, 0.7481], ["Y", 0.0808, 0.4674, 0.2843], ["N", 0.0515, 0.5405, 0.3724], ["O", 0.5467, 0.2303, 0.4964], ["Y", 0.128, 0.2194, 0.4167], ["O", 0.7142, 0.3949, 0.387], ["Y", 0.2728, 0.3288, 0.7482], ["O", 0.4025, 0.2904, 0.301], ["O", 0.1321, 0.4281, 0.5727], ["Ti", 0.0104, 0.465, 0.5269], ["O", 0.6164, 0.0926, 0.3088], ["N", 0.9774, 0.2162, 0.2478], ["O", 0.423, 0.2919, 0.6939], ["O", 0.719, 0.893, 0.6789], ["Ti", 0.9092, 0.2414, 0.788], ["Ti", 0.6811, 0.0341, 0.7089], ["O", 0.4966, 0.929, 0.5464], ["O", 0.0195, 0.5315, 0.6631], ["O", 0.9917, 0.859, 0.8823], ["Ti", 0.8098, 0.1686, 0.3003], ["O", 0.8172, 0.9774, 0.3136], ["O", 0.5354, 0.5774, 0.337], ["Ti", 0.881, 0.378, 0.3949], ["Ti", 0.7968, 0.0052, 0.4013], ["O", 0.6562, 0.0189, 0.435], ["Y", 0.7854, 0.7019, 0.8363], ["O", 0.8636, 0.1258, 0.8567], ["Y", 0.7029, 0.1497, 0.5213], ["O", 0.152, 0.6307, 0.4788], ["Y", 0.2376, 0.5634, 0.6573], ["O", 0.9749, 0.7553, 0.6662], ["O", 0.1544, 0.0725, 0.7172], ["O", 0.0033, 0.0433, 0.6227], ["O", 0.8833, 0.1621, 0.7108], ["O", 0.1365, 0.9173, 0.5683], ["O", 0.3274, 0.9079, 0.4594], ["O", 0.8354, 0.6002, 0.7728], ["O", 0.778, 0.7635, 0.5552], ["O", 0.2286, 0.4256, 0.3534], ["Ti", 0.2039, 0.5507, 0.4134], ["Y", 0.5364, 0.6385, 0.4326], ["Ti", 0.3736, 0.4374, 0.3106], ["O", 0.4385, 0.8615, 0.8494], ["Y", 0.3102, 0.4181, 0.5295], ["Ti", 0.8386, 0.4524, 0.6257], ["Y", 0.1031, 0.7772, 0.4219], ["O", 0.3927, 0.0901, 0.6109], ["N", 0.2505, 0.9183, 0.3335], ["Ti", 0.5491, 0.7086, 0.7174], ["N", 0.5959, 0.0582, 0.648], ["Y", 0.0358, 0.0774, 0.8496], ["N", 0.1295, 0.1233, 0.3291], ["Ti", 0.5631, 0.3468, 0.4405], ["Ti", 0.3548, 0.7589, 0.5032], ["O", 0.7098, 0.4985, 0.5872], ["Y", 0.6153, 0.3039, 0.3072], ["Ti", 0.4047, 0.8994, 0.6206], ["O", 0.383, 0.5464, 0.7219], ["O", 0.3036, 0.4982, 0.2486], ["O", 0.0916, 0.6604, 0.2538], ["O", 0.2528, 0.7382, 0.5752], ["Y", 0.3215, 0.0707, 0.5107], ["Y", 0.7102, 0.3716, 0.7779], ["O", 0.7177, 0.5317, 0.2697], ["O", 0.5394, 0.8742, 0.7501], ["N", 0.4354, 0.0617, 0.7429], ["Ti", 0.8077, 0.6325, 0.5237], ["N", 0.4521, 0.6632, 0.519], ["N", 0.19, 0.8639, 0.793], ["N", 0.3781, 0.7156, 0.4111], ["Y", 0.9679, 0.9697, 0.5322], ["O", 0.9351, 0.0509, 0.4507], ["O", 0.8403, 0.3506, 0.2902], ["O", 0.6691, 0.5365, 0.4702], ["Ti", 0.5702, 0.4514, 0.6431], ["Y", 0.4619, 0.9516, 0.3818], ["H", 0.9468, 0.8459, 0.2091], ["H", 0.9644, 0.2238, 0.2056], ["H", 0.3517, 0.5306, 0.2129], ["H", 0.8038, 0.542, 0.2542], ["H", 0.5753, 0.7104, 0.9012], ["H", 0.5569, 0.4031, 0.873], ["H", 0.07, 0.8512, 0.8672], ["H", 0.3847, 0.8549, 0.8825]]}, "definitions": "The barrier for holes is the channel's valence edge less the insulator's, and that for electrons is the insulator's conduction edge less the channel's. By our own rule, the glass's valence edge passes over one filled level for every 20 anions, which in oxides usually puts it 0.2 to 0.7 eV under the highest, and with nitrogen can put it further. Its conduction edge passes over up to as many empty levels that are spread over fewer than ten atoms.", "run_times": ["r²SCAN and HSE06 on the channel in our DFT code, 2 runs (3 to 12 atoms): 8 to 30 s each on 16 vCPUs (AMD EPYC, Intel Xeon).", "melt, quench and vibrations of the glass with PET-MAD, 6 runs (104 atoms): 1,486 to 3,245 s each on 4 vCPUs (AMD EPYC).", "r²SCAN relaxation of the glass in our DFT code, 6 runs (104 atoms): 222 to 560 s each on 16 vCPUs (AMD EPYC).", "levels of the glass in our DFT code, once with HSE06 and twice with dielectric-dependent PBE0, 6 runs (104 atoms): 264 to 636 s each on 16 vCPUs (AMD EPYC, Intel Xeon).", "melt and quench of the film with PET-MAD, 16 runs (126 atoms): 1,068 to 2,293 s each on 4 vCPUs (AMD EPYC, Intel Xeon).", "relaxation of the sheet on the film with PET-MAD and D3, 16 runs (162 atoms): 354 to 714 s each on 4 vCPUs (AMD EPYC, Intel Xeon).", "r²SCAN+rVV10 relaxation of the stack in our DFT code, 16 runs (162 atoms): 73 to 143 s each on 16 vCPUs (AMD EPYC, Intel Xeon)."]}